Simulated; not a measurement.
{"formula": "Pd9Zn2Bi", "space_group": "P4/mmm", "property": "optical response and colour of a metal", "method": {"name": "r²SCAN", "program": "dft", "known_error": "In our tests on 21 metals, its reflectance near 633 nm missed the measured one by 4 percentage points in the median, but by 19 to 28 in copper, TiN and AuAl₂, and in an earlier test by 38 in VN."}, "notes": ["The spectrum is that of independent particles, without local fields or spin–orbit coupling. The free electrons' damping isn't calculated, but taken as 0.1 eV. The transitions between bands are smeared by 0.1 eV, and their lifetimes, which would smooth peaks and dips, are left out.", "A reflectance is a flat surface's at normal incidence, and the colour is that of its mirror reflection in daylight. They and ε are means over polarisations. The film is free-standing and has that mean ε, and the sunlight is AM1.5G. The sphere is far smaller than the wavelength, and a value for a range is a mean over photon energy.", "The lowest plasmon is taken as the first energy at which ε₁ rises through zero with an ε₂ under 2, or under 5 if that zero is sharp."], "values": {"unscreened_plasma_energy_of_free_electrons_eV": 3.72, "least_unscreened_plasma_energy_over_polarisations_eV": 3.54, "polarisation_of_plasmon_and_onset": "none, as they are those of the mean ε", "lowest_plasmon_eV": null, "interband_onset_eV": null, "reflectance_percent": {"450 nm": 64, "550 nm": 65, "633 nm": 65, "650 nm": 66}, "permittivity_at_633_nm": {"ε1": -9.1, "ε2": 27}, "interband_ε2": {"0.5 eV": 78, "0.75 eV": 52, "1 eV": 44, "1.25 eV": 38, "1.5 eV": 39, "2 eV": 26, "3 eV": 12, "5 eV": 5.3}, "plasmonic_quality_−ε1/ε2_at_633_nm": 0.33, "colour_CIELAB": {"L*": 84, "a*": 0, "b*": 1, "C*": 1}, "sunlight_absorbed_by_an_opaque_piece_percent": 35, "daylight_through_a_10_nm_film_percent": 18, "width_of_hyperbolic_range_eV": 0.0, "absorption_of_a_small_sphere_in_water_um2_per_um3": {"400 to 700 nm": 14, "700 to 1350 nm": 3.7}, "mean_interband_ε2_from_800_to_2500_nm": 46}, "structure": {"cell": {"a": 3.977, "c": 11.709}, "sites": [["Pd", "1a", 0, 0, 0], ["Pd", "2e", 0, 0.5, 0.5], ["Pd", "2g", 0, 0, 0.3404], ["Pd", "4i", 0, 0.5, 0.1816], ["Zn", "2h", 0.5, 0.5, 0.3434], ["Bi", "1c", 0.5, 0.5, 0]], "relaxed_in": "r²SCAN", "starting_structure": "a calculated one from the Alexandria database"}, "ground_state": {"method": "r²SCAN", "program": "dft", "energy_above_hull_meV_per_atom": 44, "magnetic_order": "none"}, "notes_on_the_results": {"notes": ["The free electrons' plasma energy is 3.72 eV (3.8 across c and 3.5 along c). The mean ε₁ first rises through zero at 1.23 eV, but with an ε₂ of 38 that is too damped to count as a plasmon. The mean ε has no plasmon up to 24 eV.", "The mean ε₂ of the transitions between bands is already over 1 at 0.3 eV, the lowest energy that is looked at, so no onset is given.", "The absorption of a small sphere of it in water has no strong, clear peak between 0.5 and 5 eV, but rises to 95 μm² per μm³ by 5 eV. The sphere's plasmon needs ε₁ near −3.5 and a small ε₂.", "From 7.47 eV to 7.74 eV, ε₁ is negative for one polarisation and positive for another, and that is the widest of several such stretches. But to count as hyperbolic it has to be larger in size than ε₂ in both, and no such range is 0.05 eV wide. Within that stretch it comes nearest at 7.54 eV, where ε is −0.09 + 3.1i across c and 0.09 + 2.9i along c."]}, "run_times": {"this_property": ["r²SCAN single point with independent-particle optics (12 atoms, 324 k-points, 162-point k-mesh for the optics, 204 bands, k·p interpolation between the k-points): 2.7 min on 4 vCPUs (AMD EPYC)."]}}